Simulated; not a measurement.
{"material": "monolayer WSi₂N₄ on Os(0001)", "family": "contacts to monolayer semiconductors", "design": {"channel": "WSi2N4", "contact": "Os", "face": null}, "system": "monolayer WSi₂N₄ on Os(0001)", "channel": "WSi₂N₄", "contact": "Os", "contact_structure": "hcp", "contact_face": "(0001)", "method": "One unstrained sheet on a slab of the contact, relaxed in r²SCAN+rVV10 by our DFT code, with 0.1 eV of Gaussian smearing, from a structure that the learned potential PET-MAD had chosen and relaxed. The free sheet's HSE06 band edges, with spin–orbit shifts from r²SCAN in VASP, are placed by the electrostatic potential at the sheet's innermost atoms. The values are the cells' weighted mean.", "check_against_measurements": {"summary": "Against published spectra of 18 monolayers on clean conductors (such as those of Bruix et al.), hole barriers were 0.20 eV off (root mean square, and 0.64 at worst), and the change from one channel to another 0.13 eV off, while three monolayer transistors' electron barriers (Xing et al. and Liu et al.) were 0.16 to 0.63 eV under the calculated ones. The change from one contact to another is much less sure: in those spectra it was 0.23 eV off, no better than predicting no change (0.20), and in devices, mostly of thicker flakes that were calculated as one sheet, it was 0.34 eV off against 0.42, a gain that rests on one laboratory's series, with only 5 of 14 large calculated changes measured at half their size or more. One more measured contact gave no result, as its relaxation didn't settle. A later comparison, with one spectrum each of MoSSe, WSSe, PtTe₂, phosphorene, arsenene and PbI₂ (such as that of Sakano et al.), was worse: their hole barriers were 0.38 eV off (0.73 for phosphorene), and a change of channel 0.41 eV, against 0.73 for predicting none. Beyond those, only the dichalcogenides of Mo and W, PtSe₂, InSe and GaSe were compared. The other properties, the metallic compounds and most of the other contacts weren't.", "properties": {"electron barrier": {"bar": "missed, with an error of 0.23 eV in a change of contact in spectra, against 0.20 for predicting no change, though it met the bar in devices and, over all the spectra, for a change of channel", "least_change_taken_as_resolved": "0.45 eV"}, "hole barrier": {"bar": "missed, with an error of 0.23 eV in a change of contact in spectra, against 0.20 for predicting no change, though it met the bar in devices and, over all the spectra, for a change of channel", "least_change_taken_as_resolved": "0.45 eV"}}, "failed": {"a barrier's change between two contacts, against spectra": "an error in a change of 0.23 eV, against a bar of 0.40 and 0.20 for predicting no change, though it beat that against devices"}}, "limits": "This is an ideal, clean and static contact to an undoped sheet, unlike a metal that is evaporated straight onto one. The free sheet's edges are moved rigidly, which leaves out the contact's screening of the gap and the mixing of their states. Barriers read from transistors can be far lower. Only pure Fe, Co and Ni have spin, and no charge density wave is looked for, though a contact's free top layer can relax into one. The sheet can shift one thin slab's work function by up to about 0.3 eV.", "definitions": "The electron barrier is the sheet's conduction edge less the Fermi level, and the hole barrier the Fermi level less its valence edge. The spacing is between the two facing planes of atoms. The work of separation parts the two without letting either relax.", "free_sheet": {"structure": "MoSi₂N₄ type (α₁)", "lattice_A": [2.892, 2.892], "ionisation_energy_eV": 5.548, "electron_affinity_eV": 2.854}, "values": {"electron_barrier_eV": 1.616, "hole_barrier_eV": 1.078, "work_function_of_slab_underside_eV": 5.396, "vacuum_level_change_on_adding_sheet_eV": -0.92, "rigid_work_of_separation_J_per_m2": 0.446, "spacing_between_outer_planes_A": 3.443}, "cells": [{"contact_thickness": "5 planes", "contact_strains": [0.0173, 0.0173], "area_A2": 86.91, "weight": 0.5, "values": {"electron_barrier_eV": 1.547, "hole_barrier_eV": 1.147, "work_function_of_slab_underside_eV": 5.372, "vacuum_level_change_on_adding_sheet_eV": -0.966, "rigid_work_of_separation_J_per_m2": 0.451, "spacing_between_outer_planes_A": 3.421}, "largest_force_eV_per_A": 0.008, "structure_from_learned_potential": {"cell_A": [[0.0, 10.018, 0.0], [-8.676, -5.009, 0.0], [0.0, 0.0, 32.642]], "symbols": ["W", "N", "Si", "N", "N", "Si", "N", "W", "N", "Si", "N", "N", "Si", "N", "W", "N", "Si", "N", "N", "Si", "N", "W", "N", "Si", "N", "N", "Si", "N", "W", "N", "Si", "N", "N", "Si", "N", "W", "N", "Si", "N", "N", "Si", "N", "W", "N", "Si", "N", "N", "Si", "N", "W", "N", "Si", "N", "N", "Si", "N", "W", "N", "Si", "N", "N", "Si", "N", "W", "N", "Si", "N", "N", "Si", "N", "W", "N", "Si", "N", "N", "Si", "N", "W", "N", "Si", "N", "N", "Si", "N", "Os", "Os", "Os", "Os", "Os", "Os", "Os", "Os", "Os", "Os", "Os", "Os", "Os", "Os", "Os", "Os", "Os", "Os", "Os", "Os", "Os", "Os", "Os", "Os", "Os", "Os", "Os", "Os", "Os", "Os", "Os", "Os", "Os", "Os", "Os", "Os", "Os", "Os", "Os", "Os", "Os", "Os", "Os", "Os", "Os", "Os", "Os", "Os", "Os", "Os", "Os", "Os", "Os", "Os", "Os", "Os", "Os", "Os", "Os", "Os", "Os", "Os", "Os", "Os", "Os"], "positions_A": [[-11.058, -1.778, 22.138], [-11.058, -0.109, 23.408], [-11.057, -0.11, 25.135], [-9.61, -0.943, 25.642], [-11.059, -0.108, 20.869], [-11.056, -0.11, 19.148], [-9.612, -0.946, 18.656], [-8.166, -1.777, 22.139], [-8.165, -0.107, 23.408], [-8.165, -0.109, 25.135], [-6.718, -0.943, 25.642], [-8.167, -0.106, 20.867], [-8.168, -0.106, 19.146], [-6.726, -0.941, 18.646], [-9.611, 0.727, 22.14], [-9.61, 2.397, 23.409], [-9.611, 2.395, 25.135], [-8.164, 1.561, 25.642], [-9.61, 2.396, 20.87], [-9.61, 2.397, 19.149], [-8.165, 1.566, 18.644], [-11.056, 3.231, 22.14], [-11.057, 4.902, 23.408], [-11.057, 4.9, 25.134], [-9.61, 4.066, 25.642], [-11.057, 4.899, 20.867], [-11.058, 4.896, 19.145], [-9.608, 4.065, 18.656], [-6.719, 0.728, 22.136], [-6.718, 2.396, 23.406], [-6.719, 2.395, 25.133], [-5.272, 1.561, 25.641], [-6.716, 2.396, 20.86], [-6.716, 2.398, 19.137], [-5.273, 1.56, 18.62], [-8.163, 3.231, 22.138], [-8.164, 4.901, 23.408], [-8.165, 4.899, 25.135], [-6.718, 4.065, 25.642], [-8.161, 4.9, 20.87], [-8.161, 4.901, 19.149], [-6.712, 4.07, 18.642], [-9.61, 5.735, 22.139], [-9.612, 7.405, 23.408], [-9.611, 7.404, 25.134], [-8.164, 6.57, 25.642], [-9.613, 7.404, 20.87], [-9.611, 7.402, 19.149], [-8.163, 6.57, 18.66], [-3.827, 0.727, 22.136], [-3.828, 2.396, 23.406], [-3.827, 2.395, 25.133], [-2.381, 1.561, 25.642], [-3.829, 2.394, 20.86], [-3.826, 2.391, 19.136], [-2.38, 1.553, 18.644], [-5.272, 3.231, 22.136], [-5.274, 4.9, 23.408], [-5.273, 4.899, 25.134], [-3.827, 4.065, 25.642], [-5.27, 4.901, 20.867], [-5.268, 4.9, 19.146], [-3.822, 4.061, 18.643], [-6.718, 5.737, 22.139], [-6.72, 7.407, 23.408], [-6.719, 7.404, 25.135], [-5.273, 6.569, 25.642], [-6.718, 7.409, 20.87], [-6.719, 7.406, 19.15], [-5.272, 6.571, 18.656], [-3.827, 5.736, 22.14], [-3.828, 7.406, 23.409], [-3.827, 7.404, 25.135], [-2.381, 6.57, 25.642], [-3.826, 7.407, 20.87], [-3.827, 7.404, 19.149], [-2.38, 6.57, 18.658], [-5.273, 8.242, 22.139], [-5.274, 9.911, 23.406], [-5.273, 9.909, 25.133], [-3.827, 9.075, 25.642], [-5.274, 9.913, 20.861], [-5.277, 9.909, 19.138], [-3.832, 9.071, 18.646], [-0.003, 0.003, 15.465], [-0.661, 2.701, 15.464], [-2.662, 0.782, 15.472], [-4.661, -1.156, 15.47], [-6.673, -3.087, 15.464], [-1.332, 5.392, 15.465], [-3.338, 3.477, 15.472], [-5.335, 1.542, 15.486], [-7.332, -0.396, 15.473], [-1.997, 8.092, 15.464], [-4.006, 6.167, 15.465], [-6.018, 4.239, 15.474], [-8.012, 2.305, 15.472], [-1.557, -0.385, 13.399], [-2.224, 2.312, 13.399], [-4.227, 0.385, 13.399], [-6.229, -1.541, 13.399], [-8.231, -3.468, 13.399], [-2.892, 5.009, 13.399], [-4.894, 3.082, 13.399], [-6.896, 1.156, 13.399], [-0.222, 4.238, 13.399], [-3.559, 7.706, 13.399], [-5.561, 5.779, 13.399], [-7.563, 3.853, 13.399], [-0.89, 6.935, 13.399], [0.0, 0.0, 11.236], [-0.667, 2.697, 11.236], [-2.669, 0.771, 11.236], [-4.672, -1.156, 11.236], [-6.674, -3.082, 11.236], [-1.335, 5.394, 11.236], [-3.337, 3.468, 11.236], [-5.339, 1.541, 11.236], [-7.341, -0.385, 11.236], [-2.002, 8.091, 11.236], [-4.004, 6.165, 11.236], [-6.006, 4.238, 11.236], [-8.008, 2.312, 11.236], [-1.557, -0.385, 9.067], [-2.224, 2.312, 9.067], [-4.227, 0.385, 9.067], [-6.229, -1.541, 9.067], [-8.231, -3.468, 9.067], [-2.892, 5.009, 9.067], [-4.894, 3.082, 9.067], [-6.896, 1.156, 9.067], [-0.222, 4.238, 9.067], [-3.559, 7.706, 9.067], [-5.561, 5.779, 9.067], [-7.563, 3.853, 9.067], [-0.89, 6.935, 9.067], [0.0, 0.0, 7.0], [-0.667, 2.697, 7.0], [-2.669, 0.771, 7.0], [-4.672, -1.156, 7.0], [-6.674, -3.082, 7.0], [-1.335, 5.394, 7.0], [-3.337, 3.468, 7.0], [-5.339, 1.541, 7.0], [-7.341, -0.385, 7.0], [-2.002, 8.091, 7.0], [-4.004, 6.165, 7.0], [-6.006, 4.238, 7.0], [-8.008, 2.312, 7.0]]}, "structure_after_dft": {"cell_A": [[0.0, 10.018, 0.0], [-8.676, -5.009, 0.0], [0.0, 0.0, 32.642]], "symbols": ["W", "N", "Si", "N", "N", "Si", "N", "W", "N", "Si", "N", "N", "Si", "N", "W", "N", "Si", "N", "N", "Si", "N", "W", "N", "Si", "N", "N", "Si", "N", "W", "N", "Si", "N", "N", "Si", "N", "W", "N", "Si", "N", "N", "Si", "N", "W", "N", "Si", "N", "N", "Si", "N", "W", "N", "Si", "N", "N", "Si", "N", "W", "N", "Si", "N", "N", "Si", "N", "W", "N", "Si", "N", "N", "Si", "N", "W", "N", "Si", "N", "N", "Si", "N", "W", "N", "Si", "N", "N", "Si", "N", "Os", "Os", "Os", "Os", "Os", "Os", "Os", "Os", "Os", "Os", "Os", "Os", "Os", "Os", "Os", "Os", "Os", "Os", "Os", "Os", "Os", "Os", "Os", "Os", "Os", "Os", "Os", "Os", "Os", "Os", "Os", "Os", "Os", "Os", "Os", "Os", "Os", "Os", "Os", "Os", "Os", "Os", "Os", "Os", "Os", "Os", "Os", "Os", "Os", "Os", "Os", "Os", "Os", "Os", "Os", "Os", "Os", "Os", "Os", "Os", "Os", "Os", "Os", "Os", "Os"], "positions_A": [[-11.069, -1.791, 22.211], [-11.069, -0.121, 23.463], [-11.068, -0.121, 25.197], [-9.622, -0.956, 25.69], [-11.069, -0.121, 20.962], [-11.068, -0.121, 19.228], [-9.623, -0.956, 18.744], [-8.177, -1.79, 22.211], [-8.176, -0.12, 23.462], [-8.176, -0.121, 25.196], [-6.73, -0.955, 25.69], [-8.177, -0.119, 20.96], [-8.178, -0.119, 19.226], [-6.735, -0.953, 18.738], [-9.623, 0.714, 22.212], [-9.622, 2.384, 23.463], [-9.622, 2.384, 25.197], [-8.176, 1.549, 25.69], [-9.622, 2.384, 20.962], [-9.622, 2.385, 19.228], [-8.176, 1.553, 18.737], [-11.068, 3.218, 22.212], [-11.069, 4.888, 23.462], [-11.068, 4.888, 25.197], [-9.622, 4.054, 25.69], [-11.069, 4.887, 20.961], [-11.069, 4.886, 19.226], [-9.621, 4.053, 18.744], [-6.731, 0.715, 22.21], [-6.73, 2.384, 23.462], [-6.73, 2.384, 25.196], [-5.285, 1.549, 25.69], [-6.729, 2.384, 20.957], [-6.729, 2.386, 19.222], [-5.285, 1.549, 18.727], [-8.176, 3.218, 22.211], [-8.176, 4.888, 23.462], [-8.176, 4.888, 25.196], [-6.731, 4.053, 25.69], [-8.175, 4.888, 20.961], [-8.174, 4.889, 19.228], [-6.726, 4.056, 18.736], [-9.622, 5.722, 22.211], [-9.623, 7.392, 23.462], [-9.622, 7.393, 25.196], [-8.177, 6.558, 25.69], [-9.624, 7.392, 20.962], [-9.623, 7.391, 19.228], [-8.176, 6.558, 18.746], [-3.839, 0.714, 22.21], [-3.839, 2.383, 23.462], [-3.839, 2.384, 25.196], [-2.393, 1.549, 25.69], [-3.839, 2.383, 20.957], [-3.838, 2.382, 19.222], [-2.393, 1.544, 18.738], [-5.284, 3.218, 22.21], [-5.285, 4.888, 23.462], [-5.285, 4.888, 25.196], [-3.839, 4.053, 25.69], [-5.283, 4.888, 20.96], [-5.282, 4.889, 19.226], [-3.836, 4.051, 18.737], [-6.73, 5.723, 22.211], [-6.731, 7.393, 23.462], [-6.731, 7.393, 25.196], [-5.285, 6.558, 25.69], [-6.73, 7.394, 20.962], [-6.731, 7.394, 19.228], [-5.284, 6.559, 18.744], [-3.839, 5.723, 22.212], [-3.839, 7.393, 23.463], [-3.839, 7.393, 25.197], [-2.393, 6.558, 25.691], [-3.838, 7.394, 20.962], [-3.839, 7.393, 19.229], [-2.393, 6.558, 18.745], [-5.285, 8.228, 22.212], [-5.285, 9.898, 23.462], [-5.285, 9.897, 25.196], [-3.839, 9.062, 25.69], [-5.285, 9.899, 20.958], [-5.287, 9.898, 19.223], [-3.842, 9.061, 18.738], [-0.004, 0.004, 15.314], [-0.663, 2.699, 15.313], [-2.665, 0.78, 15.32], [-4.666, -1.157, 15.32], [-6.676, -3.087, 15.313], [-1.332, 5.392, 15.315], [-3.338, 3.473, 15.321], [-5.338, 1.541, 15.328], [-7.335, -0.394, 15.32], [-2.002, 8.094, 15.315], [-4.008, 6.164, 15.315], [-6.016, 4.238, 15.321], [-8.011, 2.307, 15.321], [-1.557, -0.385, 13.27], [-2.224, 2.312, 13.27], [-4.227, 0.385, 13.27], [-6.229, -1.541, 13.27], [-8.231, -3.468, 13.27], [-2.892, 5.009, 13.27], [-4.894, 3.082, 13.27], [-6.896, 1.156, 13.27], [-0.222, 4.238, 13.27], [-3.559, 7.706, 13.27], [-5.561, 5.779, 13.27], [-7.563, 3.853, 13.27], [-0.89, 6.935, 13.27], [0.0, 0.0, 11.118], [-0.667, 2.697, 11.118], [-2.669, 0.771, 11.118], [-4.672, -1.156, 11.118], [-6.674, -3.082, 11.118], [-1.335, 5.394, 11.118], [-3.337, 3.468, 11.118], [-5.339, 1.541, 11.118], [-7.341, -0.385, 11.118], [-2.002, 8.091, 11.118], [-4.004, 6.165, 11.118], [-6.006, 4.238, 11.118], [-8.008, 2.312, 11.118], [-1.557, -0.385, 8.966], [-2.224, 2.312, 8.966], [-4.227, 0.385, 8.966], [-6.229, -1.541, 8.966], [-8.231, -3.468, 8.966], [-2.892, 5.009, 8.966], [-4.894, 3.082, 8.966], [-6.896, 1.156, 8.966], [-0.222, 4.238, 8.966], [-3.559, 7.706, 8.966], [-5.561, 5.779, 8.966], [-7.563, 3.853, 8.966], [-0.89, 6.935, 8.966], [0.0, 0.0, 6.917], [-0.667, 2.697, 6.917], [-2.669, 0.771, 6.917], [-4.672, -1.156, 6.917], [-6.674, -3.082, 6.917], [-1.335, 5.394, 6.917], [-3.337, 3.468, 6.917], [-5.339, 1.541, 6.917], [-7.341, -0.385, 6.917], [-2.002, 8.091, 6.917], [-4.004, 6.165, 6.917], [-6.006, 4.238, 6.917], [-8.008, 2.312, 6.917]]}}, {"contact_thickness": "6 planes", "contact_strains": [0.0173, 0.0173], "area_A2": 86.91, "weight": 0.5, "values": {"electron_barrier_eV": 1.686, "hole_barrier_eV": 1.009, "work_function_of_slab_underside_eV": 5.42, "vacuum_level_change_on_adding_sheet_eV": -0.873, "rigid_work_of_separation_J_per_m2": 0.442, "spacing_between_outer_planes_A": 3.465}, "largest_force_eV_per_A": 0.014, "structure_from_learned_potential": {"cell_A": [[0.0, 10.018, 0.0], [-8.676, -5.009, 0.0], [0.0, 0.0, 34.786]], "symbols": ["W", "N", "Si", "N", "N", "Si", "N", "W", "N", "Si", "N", "N", "Si", "N", "W", "N", "Si", "N", "N", "Si", "N", "W", "N", "Si", "N", "N", "Si", "N", "W", "N", "Si", "N", "N", "Si", "N", "W", "N", "Si", "N", "N", "Si", "N", "W", "N", "Si", "N", "N", "Si", "N", "W", "N", "Si", "N", "N", "Si", "N", "W", "N", "Si", "N", "N", "Si", "N", "W", "N", "Si", "N", "N", "Si", "N", "W", "N", "Si", "N", "N", "Si", "N", "W", "N", "Si", "N", "N", "Si", "N", "Os", "Os", "Os", "Os", "Os", "Os", "Os", "Os", "Os", "Os", "Os", "Os", "Os", "Os", "Os", "Os", "Os", "Os", "Os", "Os", "Os", "Os", "Os", "Os", "Os", "Os", "Os", "Os", "Os", "Os", "Os", "Os", "Os", "Os", "Os", "Os", "Os", "Os", "Os", "Os", "Os", "Os", "Os", "Os", "Os", "Os", "Os", "Os", "Os", "Os", "Os", "Os", "Os", "Os", "Os", "Os", "Os", "Os", "Os", "Os", "Os", "Os", "Os", "Os", "Os", "Os", "Os", "Os", "Os", "Os", "Os", "Os", "Os", "Os", "Os", "Os", "Os", "Os"], "positions_A": [[-8.75, 3.93, 24.282], [-8.752, 5.6, 25.551], [-8.752, 5.597, 27.277], [-7.305, 4.762, 27.785], [-8.75, 5.602, 23.012], [-8.751, 5.6, 21.291], [-7.304, 4.764, 20.799], [-5.859, 3.93, 24.283], [-5.86, 5.6, 25.552], [-5.86, 5.597, 27.278], [-4.413, 4.763, 27.786], [-5.858, 5.6, 23.013], [-5.858, 5.598, 21.293], [-4.411, 4.765, 20.8], [-7.304, 6.436, 24.281], [-7.306, 8.104, 25.548], [-7.306, 8.102, 27.275], [-5.86, 7.268, 27.784], [-7.306, 8.105, 23.003], [-7.307, 8.101, 21.28], [-5.862, 7.263, 20.789], [-8.75, 8.939, 24.277], [-8.751, 10.607, 25.547], [-8.751, 10.606, 27.275], [-7.305, 9.772, 27.782], [-8.748, 10.607, 23.001], [-8.747, 10.609, 21.278], [-7.303, 9.769, 20.763], [-4.412, 6.433, 24.283], [-4.414, 8.104, 25.55], [-4.414, 8.102, 27.277], [-2.968, 7.267, 27.785], [-4.413, 8.1, 23.01], [-4.412, 8.099, 21.288], [-2.962, 7.268, 20.798], [-5.859, 8.938, 24.278], [-5.86, 10.607, 25.548], [-5.86, 10.606, 27.275], [-4.414, 9.772, 27.784], [-5.861, 10.605, 23.004], [-5.856, 10.602, 21.281], [-4.41, 9.764, 20.791], [-7.304, 11.442, 24.278], [-7.306, 13.111, 25.55], [-7.306, 13.11, 27.277], [-5.859, 12.275, 27.784], [-7.303, 13.112, 23.01], [-7.3, 13.111, 21.288], [-5.853, 12.272, 20.789], [-1.519, 6.433, 24.28], [-1.521, 8.103, 25.55], [-1.522, 8.101, 27.277], [-0.076, 7.266, 27.784], [-1.517, 8.102, 23.012], [-1.516, 8.104, 21.291], [-0.067, 7.272, 20.784], [-2.967, 8.937, 24.282], [-2.968, 10.608, 25.551], [-2.968, 10.606, 27.277], [-1.522, 9.771, 27.785], [-2.969, 10.607, 23.013], [-2.966, 10.606, 21.294], [-1.519, 9.774, 20.803], [-4.414, 11.442, 24.281], [-4.414, 13.111, 25.551], [-4.414, 13.11, 27.278], [-2.967, 12.276, 27.785], [-4.415, 13.112, 23.012], [-4.412, 13.112, 21.291], [-2.969, 12.276, 20.799], [-1.522, 11.444, 24.282], [-1.521, 13.113, 25.549], [-1.522, 13.11, 27.276], [-0.075, 12.276, 27.784], [-1.522, 13.115, 23.008], [-1.523, 13.115, 21.286], [-0.082, 12.279, 20.785], [-2.967, 13.947, 24.282], [-2.966, 15.616, 25.551], [-2.968, 15.615, 27.278], [-1.521, 14.78, 27.784], [-2.965, 15.615, 23.011], [-2.965, 15.617, 21.29], [-1.52, 14.787, 20.782], [0.001, -0.005, 17.614], [-0.658, 2.685, 17.624], [-2.662, 0.772, 17.613], [-4.666, -1.144, 17.619], [-6.662, -3.081, 17.618], [-1.34, 5.387, 17.624], [-3.333, 3.464, 17.615], [-5.338, 1.551, 17.619], [-7.337, -0.38, 17.635], [-2.007, 8.093, 17.615], [-4.001, 6.166, 17.614], [-6.007, 4.242, 17.613], [-8.02, 2.313, 17.622], [-1.557, -0.385, 15.549], [-2.224, 2.312, 15.549], [-4.227, 0.385, 15.549], [-6.229, -1.541, 15.549], [-8.231, -3.468, 15.549], [-2.892, 5.009, 15.549], [-4.894, 3.082, 15.549], [-6.896, 1.156, 15.549], [-0.222, 4.238, 15.549], [-3.559, 7.706, 15.549], [-5.561, 5.779, 15.549], [-7.563, 3.853, 15.549], [-0.89, 6.935, 15.549], [0.0, 0.0, 13.381], [-0.667, 2.697, 13.381], [-2.669, 0.771, 13.381], [-4.672, -1.156, 13.381], [-6.674, -3.082, 13.381], [-1.335, 5.394, 13.381], [-3.337, 3.468, 13.381], [-5.339, 1.541, 13.381], [-7.341, -0.385, 13.381], [-2.002, 8.091, 13.381], [-4.004, 6.165, 13.381], [-6.006, 4.238, 13.381], [-8.008, 2.312, 13.381], [-1.557, -0.385, 11.238], [-2.224, 2.312, 11.238], [-4.227, 0.385, 11.238], [-6.229, -1.541, 11.238], [-8.231, -3.468, 11.238], [-2.892, 5.009, 11.238], [-4.894, 3.082, 11.238], [-6.896, 1.156, 11.238], [-0.222, 4.238, 11.238], [-3.559, 7.706, 11.238], [-5.561, 5.779, 11.238], [-7.563, 3.853, 11.238], [-0.89, 6.935, 11.238], [0.0, 0.0, 9.067], [-0.667, 2.697, 9.067], [-2.669, 0.771, 9.067], [-4.672, -1.156, 9.067], [-6.674, -3.082, 9.067], [-1.335, 5.394, 9.067], [-3.337, 3.468, 9.067], [-5.339, 1.541, 9.067], [-7.341, -0.385, 9.067], [-2.002, 8.091, 9.067], [-4.004, 6.165, 9.067], [-6.006, 4.238, 9.067], [-8.008, 2.312, 9.067], [-1.557, -0.385, 7.0], [-2.224, 2.312, 7.0], [-4.227, 0.385, 7.0], [-6.229, -1.541, 7.0], [-8.231, -3.468, 7.0], [-2.892, 5.009, 7.0], [-4.894, 3.082, 7.0], [-6.896, 1.156, 7.0], [-0.222, 4.238, 7.0], [-3.559, 7.706, 7.0], [-5.561, 5.779, 7.0], [-7.563, 3.853, 7.0], [-0.89, 6.935, 7.0]]}, "structure_after_dft": {"cell_A": [[0.0, 10.018, 0.0], [-8.676, -5.009, 0.0], [0.0, 0.0, 34.786]], "symbols": ["W", "N", "Si", "N", "N", "Si", "N", "W", "N", "Si", "N", "N", "Si", "N", "W", "N", "Si", "N", "N", "Si", "N", "W", "N", "Si", "N", "N", "Si", "N", "W", "N", "Si", "N", "N", "Si", "N", "W", "N", "Si", "N", "N", "Si", "N", "W", "N", "Si", "N", "N", "Si", "N", "W", "N", "Si", "N", "N", "Si", "N", "W", "N", "Si", "N", "N", "Si", "N", "W", "N", "Si", "N", "N", "Si", "N", "W", "N", "Si", "N", "N", "Si", "N", "W", "N", "Si", "N", "N", "Si", "N", "Os", "Os", "Os", "Os", "Os", "Os", "Os", "Os", "Os", "Os", "Os", "Os", "Os", "Os", "Os", "Os", "Os", "Os", "Os", "Os", "Os", "Os", "Os", "Os", "Os", "Os", "Os", "Os", "Os", "Os", "Os", "Os", "Os", "Os", "Os", "Os", "Os", "Os", "Os", "Os", "Os", "Os", "Os", "Os", "Os", "Os", "Os", "Os", "Os", "Os", "Os", "Os", "Os", "Os", "Os", "Os", "Os", "Os", "Os", "Os", "Os", "Os", "Os", "Os", "Os", "Os", "Os", "Os", "Os", "Os", "Os", "Os", "Os", "Os", "Os", "Os", "Os", "Os"], "positions_A": [[-8.761, 3.918, 24.378], [-8.762, 5.587, 25.629], [-8.762, 5.587, 27.363], [-7.316, 4.752, 27.857], [-8.762, 5.589, 23.128], [-8.763, 5.588, 21.394], [-7.316, 4.753, 20.909], [-5.87, 3.918, 24.379], [-5.87, 5.587, 25.629], [-5.87, 5.587, 27.363], [-4.424, 4.752, 27.857], [-5.87, 5.588, 23.129], [-5.871, 5.587, 21.395], [-4.424, 4.753, 20.91], [-7.316, 6.423, 24.378], [-7.316, 8.092, 25.628], [-7.316, 8.092, 27.362], [-5.87, 7.257, 27.856], [-7.317, 8.092, 23.125], [-7.318, 8.091, 21.39], [-5.873, 7.255, 20.905], [-8.762, 8.927, 24.377], [-8.762, 10.596, 25.628], [-8.762, 10.596, 27.362], [-7.316, 9.761, 27.856], [-8.761, 10.596, 23.124], [-8.761, 10.597, 21.389], [-7.316, 9.76, 20.895], [-4.424, 6.422, 24.379], [-4.424, 8.091, 25.629], [-4.424, 8.092, 27.363], [-2.978, 7.257, 27.856], [-4.425, 8.09, 23.128], [-4.425, 8.089, 21.394], [-2.977, 7.257, 20.909], [-5.87, 8.926, 24.377], [-5.871, 10.595, 25.628], [-5.87, 10.596, 27.362], [-4.424, 9.761, 27.856], [-5.871, 10.595, 23.125], [-5.87, 10.594, 21.39], [-4.424, 9.757, 20.906], [-7.316, 11.43, 24.377], [-7.316, 13.1, 25.629], [-7.316, 13.1, 27.363], [-5.87, 12.265, 27.856], [-7.315, 13.1, 23.127], [-7.314, 13.1, 21.393], [-5.868, 12.263, 20.905], [-1.532, 6.422, 24.378], [-1.532, 8.091, 25.628], [-1.532, 8.091, 27.363], [-0.086, 7.256, 27.856], [-1.531, 8.091, 23.128], [-1.53, 8.092, 21.394], [-0.083, 7.258, 20.903], [-2.978, 8.926, 24.378], [-2.979, 10.596, 25.629], [-2.978, 10.596, 27.363], [-1.532, 9.761, 27.856], [-2.979, 10.596, 23.128], [-2.979, 10.595, 21.395], [-1.533, 9.762, 20.911], [-4.425, 11.43, 24.378], [-4.424, 13.1, 25.629], [-4.424, 13.1, 27.363], [-2.978, 12.265, 27.856], [-4.425, 13.1, 23.129], [-4.424, 13.1, 21.395], [-2.98, 12.266, 20.909], [-1.533, 11.431, 24.378], [-1.532, 13.1, 25.628], [-1.532, 13.1, 27.362], [-0.086, 12.266, 27.856], [-1.533, 13.102, 23.126], [-1.534, 13.102, 21.392], [-0.09, 12.267, 20.903], [-2.978, 13.935, 24.378], [-2.978, 15.605, 25.629], [-2.978, 15.605, 27.363], [-1.532, 14.77, 27.856], [-2.977, 15.605, 23.128], [-2.978, 15.606, 21.394], [-1.532, 14.773, 20.902], [-0.001, -0.004, 17.437], [-0.663, 2.69, 17.443], [-2.666, 0.77, 17.436], [-4.668, -1.15, 17.44], [-6.669, -3.082, 17.441], [-1.338, 5.39, 17.444], [-3.335, 3.465, 17.438], [-5.339, 1.546, 17.441], [-7.34, -0.384, 17.448], [-2.006, 8.092, 17.437], [-4.005, 6.166, 17.437], [-6.008, 4.238, 17.438], [-8.016, 2.312, 17.442], [-1.557, -0.385, 15.39], [-2.224, 2.312, 15.39], [-4.227, 0.385, 15.39], [-6.229, -1.541, 15.39], [-8.231, -3.468, 15.39], [-2.892, 5.009, 15.39], [-4.894, 3.082, 15.39], [-6.896, 1.156, 15.39], [-0.222, 4.238, 15.39], [-3.559, 7.706, 15.39], [-5.561, 5.779, 15.39], [-7.563, 3.853, 15.39], [-0.89, 6.935, 15.39], [0.0, 0.0, 13.261], [-0.667, 2.697, 13.261], [-2.669, 0.771, 13.261], [-4.672, -1.156, 13.261], [-6.674, -3.082, 13.261], [-1.335, 5.394, 13.261], [-3.337, 3.468, 13.261], [-5.339, 1.541, 13.261], [-7.341, -0.385, 13.261], [-2.002, 8.091, 13.261], [-4.004, 6.165, 13.261], [-6.006, 4.238, 13.261], [-8.008, 2.312, 13.261], [-1.557, -0.385, 11.091], [-2.224, 2.312, 11.091], [-4.227, 0.385, 11.091], [-6.229, -1.541, 11.091], [-8.231, -3.468, 11.091], [-2.892, 5.009, 11.091], [-4.894, 3.082, 11.091], [-6.896, 1.156, 11.091], [-0.222, 4.238, 11.091], [-3.559, 7.706, 11.091], [-5.561, 5.779, 11.091], [-7.563, 3.853, 11.091], [-0.89, 6.935, 11.091], [0.0, 0.0, 8.962], [-0.667, 2.697, 8.962], [-2.669, 0.771, 8.962], [-4.672, -1.156, 8.962], [-6.674, -3.082, 8.962], [-1.335, 5.394, 8.962], [-3.337, 3.468, 8.962], [-5.339, 1.541, 8.962], [-7.341, -0.385, 8.962], [-2.002, 8.091, 8.962], [-4.004, 6.165, 8.962], [-6.006, 4.238, 8.962], [-8.008, 2.312, 8.962], [-1.557, -0.385, 6.912], [-2.224, 2.312, 6.912], [-4.227, 0.385, 6.912], [-6.229, -1.541, 6.912], [-8.231, -3.468, 6.912], [-2.892, 5.009, 6.912], [-4.894, 3.082, 6.912], [-6.896, 1.156, 6.912], [-0.222, 4.238, 6.912], [-3.559, 7.706, 6.912], [-5.561, 5.779, 6.912], [-7.563, 3.853, 6.912], [-0.89, 6.935, 6.912]]}}], "run_times": ["starting structure from the learned potential PET-MAD, 2 runs (149 to 162 atoms): 84 to 96 s each on 16 vCPUs (AMD EPYC, Intel Xeon).", "r²SCAN+rVV10 relaxation in our DFT code, 2 runs (149 to 162 atoms): 508 to 1,287 s each on 60 vCPUs (AMD EPYC, Intel Xeon).", "r²SCAN+rVV10 single point in our DFT code, 2 runs (149 to 162 atoms): 269 to 647 s each on 60 vCPUs (AMD EPYC, Intel Xeon).", "r²SCAN+rVV10 single points on the whole and its two parts in our DFT code, 2 runs (149 to 162 atoms): 138 to 185 s each on 60 vCPUs (AMD EPYC)."]}